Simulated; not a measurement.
{"formula": "Ba3Au", "space_group": "Cmcm", "property": "orbital make-up of the electronic states", "method": {"name": "r²SCAN+rVV10, with Löwdin's projections of the states", "program": "our DFT code", "known_error": "In our tests on 61 crystals, our DFT code and VASP agreed within 0.05 eV on a centre and 1 point on a share nine times in ten, but another choice of orbitals often changes a share by 10 to 60% of itself, and typically moves a centre by 0.1 eV, or by 0.3 for an early metal's d and 0.7 for a metal's p."}, "notes": ["Our DFT code projects the states on free atoms' orbitals, made orthogonal by Löwdin's method, and our own script averages over energy, so counts and shares are approximate.", "The values leave out spin–orbit coupling.", "The remaining notes are on the crystal's structure and ground state.", "r²SCAN+rVV10 can give a metal moments that are too large, or that the real one lacks, and can choose the wrong order."], "caution": "Some of these results are doubtful; see the notes after them.", "structure": {"cell": {"a": 4.458, "b": 14.679, "c": 11.338}, "sites": [["Ba", "4c", 0, 0.0879, 0.25], ["Ba", "8f", 0, 0.3576, 0.0755], ["Au", "4c", 0, 0.7512, 0.25]], "relaxed_in": "r²SCAN+rVV10", "starting_structure": "a calculated one from the Alexandria database"}, "values": {"filled_shells": null, "shares_at_the_fermi_level_percent": null}, "ground_state": {"method": "r²SCAN+rVV10", "program": "our DFT code", "energy_above_hull_meV_per_atom": 8, "magnetic_order": "ferromagnetic", "kind_of_order_is_decided_in_this_method": false}, "notes_on_the_results": {"notes": ["A run for this analysis departs from the ground state's: a moment differs by 0.51 μB. So one of the two isn't converged, or they are in different states. For that reason its figures, which follow, don't count as the crystal's values. Filled states per atom, of the shells that this analysis covers, with their centre, and in brackets their mean energies around the 10% and the 90% mark: Ba 5p, 6.0 electrons at −14.55 eV (−14.83 to −14.36); Au 5d, 9.8 electrons at −4.65 eV (−4.81 to −4.56). Energies are from the Fermi level, and states are counted down to −12 eV, or −17 for Ba 5p. A shell may have gaps between its marks, and a little weight in a distant band can pull either one far out.", "A run for this analysis departs from the ground state's: a moment differs by 0.51 μB. So one of the two isn't converged, or they are in different states. For that reason its figures, which follow, don't count as the crystal's values. States at the Fermi level, per eV and per atom of each element: Ba 5d 0.989 and Au 5d 0.031. So the states there are 83% Ba 5d, 1% Au 5d and 17% in other orbitals. The d shell of Ba is wide enough to take in part of its neighbours' states, so its share can be too high. All the states, of both spins, per eV and atom: 0.898 at the Fermi level. Below it they average 0.884 over 0.3 eV and 0.771 over 1.5 eV, and above it 1.601 and 1.558. Within 1.5 eV of the Fermi level, and averaged over about 0.1 eV, that density is highest (1.77) at +0.75 eV. It is lowest (0.52) at the lower end of that range.", "The remaining notes are on the crystal's structure and ground state.", "Another structure of this formula, one from our own calculations in space group P6_322, lies 8 meV per atom below the crystal.", "The magnetic order is undecided, since a rougher run with opposed spins, which are slight within the atomic spheres, ended near or below parallel spins and wasn't followed up."]}, "run_times": {"this_property": ["Our DFT code, r²SCAN+rVV10 single point with density of states, 8 runs (8 atoms, 1,536-point k-mesh for the density of states, spin-polarised): from 2.3 min (192 k-points) to 6.9 min (845 k-points) on 16 vCPUs (AMD EPYC), summing to 38 min.", "Of these, the runs added for the analysis of the shells (methods run: r²SCAN+rVV10) used 5.1 vCPU-hours.", "Of these, the runs added for the analysis of the Fermi level (methods run: r²SCAN+rVV10) used 4.9 vCPU-hours.", "A calculation may also rest on runs that weren't added for it."]}}